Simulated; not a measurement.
{"material": "amorphous Sc₀.₉Si₀.₁O₁.₅₅ on 3C-SiC", "family": "amorphous insulators on silicon, germanium and other cubic channels", "design": {"channel": "3C-SiC", "host": "Sc", "guest": "Si", "share": 0.1, "nitrogen": 0}, "what": "one periodic stack of partly crystallised Sc₀.₉Si₀.₁O₁.₅₅ and 3C-SiC(001), with two interfaces", "formula": "Sc30C60O71Si73", "method": "A stack is periodic, with two abrupt interfaces on 3C-SiC(001), and has no native oxide, interlayer, hydrogen or fixed charge. Both of the channel's faces end in Si. The insulator has just enough extra anions to take the electrons of the faces' cut bonds. The insulator was melted and quenched between the faces by the learned potential PET-MAD, with every mass set to 25 u, under restraints that keep the channel whole, its back bonds free of anions, the anions apart and the film unpolarised. Then r²SCAN relaxed it for up to about eight steps at one k-point, with the channel's inner planes held, and lined up the two sides by the potentials at their atoms. The insulator's edges are medians over 6 cells of the glass alone, which PET-MAD quenched and r²SCAN relaxed. They are from PBE0 with 1/ε∞ of exact exchange, in one snapshot of PET-MAD's zero-point and 300 K vibrations. The channel's edges are HSE06's at r²SCAN's lattice, with the valence edge raised as spin–orbit coupling raises r²SCAN's. The code is our DFT code, but for the channel's lattice and spin–orbit shift and the glass's ε∞, which are VASP's.", "check_against_measurements": {"summary": "This method failed its check, against internal photoemission from one group on 12 channels and photoemission from seven groups on silicon. Between channels, a change in the insulator's conduction edge over the channel's valence edge was 0.68 eV off (root mean square), where 0.5 was allowed and predicting no change gives 0.70. A change of insulator was 0.69 eV off for electrons, against 0.64, and 0.87 for holes, against 0.92. Without silica, both were about twice as far off as predicting no change. Against internal photoemission, the conduction edges of insulators other than silica lay 0.5 eV too low on silicon, on average, and 0.5 eV too high on germanium. Barriers for holes were 0.7 eV too high on average, and Al₂O₃'s and HfO₂'s on silicon 0.9 to 2.3 eV too high. Nine of the alloy channels weren't compared, SiGe among them. The channel's gap, which the barrier for electrons subtracts, is unchecked, as are the density, the permittivity and the bonds.", "properties": {}}, "caveats": ["The potential feels no long-range field, and it sets where the ions near the interface end up, and so the interface's dipole. Melting eight pairs again in r²SCAN moved their mean barriers by up to 0.7 eV, and the standard errors leave that out.", "A stack has a gap if r²SCAN gives it over 0.3 eV at its one k-point. The others are averaged in, and the mean is unsound if they are the majority.", "By our own rule, a cell is partly crystallised if its cations' strongest Bragg peak is over half a perfect crystal's. Glassy ones have 0.15 to 0.4 of it, and some lie between.", "The hybrid's gaps of these glasses can miss those of real films by about 2 eV either way. Silica's is 9.9 eV against a measured 8.9 (Afanas'ev and Stesmans, 2000)."], "this_stack": {"electron_barrier_ev": 2.496, "hole_barrier_ev": 1.447, "r2scan_gap_at_one_k_point_ev": 2.52}, "mean_of_all_stacks": {"electron_barrier_ev": 2.749, "hole_barrier_ev": 1.195, "percent_with_a_gap": 100.0}, "partly_crystallised": true, "strongest_bragg_peak_of_the_cations": 0.513, "mean_atom_of_the_channel_faces": {"bonds_to_insulator_anions": 2.0, "bonds_to_insulator_cations": 0.0, "bonds_along_the_face": 0.0, "share_with_under_four_bonds": 0.0}, "largest_force_left_ev_angstrom": 0.156, "quench_ps": 14.4, "structure_from_learned_potential": {"lattice_angstrom": [[8.708, 4.354, 0.0], [-4.354, 8.708, 0.0], [0.0, 0.0, 29.735]], "sites_fractional": [["Si", 0.0312, 0.0151, 0.4407], ["Si", 0.3151, 0.1042, 0.4365], ["Si", 0.1767, 0.3908, 0.4343], ["Si", 0.4635, 0.4948, 0.4415], ["Si", 0.3857, 0.7928, 0.4349], ["Si", 0.6759, 0.8946, 0.4494], ["Si", 0.6017, 0.2019, 0.4399], ["Si", 0.8942, 0.2981, 0.4383], ["Si", 0.8256, 0.613, 0.4462], ["Si", 0.108, 0.7032, 0.4355], ["C", 0.2493, 0.2482, 0.4005], ["C", 0.3528, 0.9496, 0.4012], ["C", 0.4425, 0.6433, 0.4015], ["C", 0.5462, 0.3539, 0.4059], ["C", 0.6515, 0.0464, 0.4069], ["C", 0.7511, 0.7546, 0.4086], ["C", 0.8467, 0.4552, 0.4057], ["C", 0.9536, 0.1513, 0.4026], ["C", 0.055, 0.8574, 0.4032], ["C", 0.1462, 0.5485, 0.4002], ["Si", 0.0992, 0.1992, 0.3646], ["Si", 0.2013, 0.9021, 0.3649], ["Si", 0.2965, 0.5972, 0.3642], ["Si", 0.3999, 0.301, 0.3656], ["Si", 0.504, 0.9989, 0.3662], ["Si", 0.6015, 0.6983, 0.3681], ["Si", 0.698, 0.4044, 0.3679], ["Si", 0.8017, 0.0967, 0.3677], ["Si", 0.899, 0.8045, 0.3683], ["Si", 0.9947, 0.5002, 0.3656], ["C", 0.15, 0.05, 0.3295], ["C", 0.45, 0.15, 0.3295], ["C", 0.35, 0.45, 0.3295], ["C", 0.65, 0.55, 0.3295], ["C", 0.55, 0.85, 0.3295], ["C", 0.85, 0.95, 0.3295], ["C", 0.75, 0.25, 0.3295], ["C", 0.05, 0.35, 0.3295], ["C", 0.95, 0.65, 0.3295], ["C", 0.25, 0.75, 0.3295], ["Si", 0.0, 0.0, 0.2929], ["Si", 0.3, 0.1, 0.2929], ["Si", 0.2, 0.4, 0.2929], ["Si", 0.5, 0.5, 0.2929], ["Si", 0.4, 0.8, 0.2929], ["Si", 0.7, 0.9, 0.2929], ["Si", 0.6, 0.2, 0.2929], ["Si", 0.9, 0.3, 0.2929], ["Si", 0.8, 0.6, 0.2929], ["Si", 0.1, 0.7, 0.2929], ["C", 0.25, 0.25, 0.2562], ["C", 0.35, 0.95, 0.2562], ["C", 0.45, 0.65, 0.2562], ["C", 0.55, 0.35, 0.2562], ["C", 0.65, 0.05, 0.2562], ["C", 0.75, 0.75, 0.2562], ["C", 0.85, 0.45, 0.2562], ["C", 0.95, 0.15, 0.2562], ["C", 0.05, 0.85, 0.2562], ["C", 0.15, 0.55, 0.2562], ["Si", 0.1, 0.2, 0.2196], ["Si", 0.2, 0.9, 0.2196], ["Si", 0.3, 0.6, 0.2196], ["Si", 0.4, 0.3, 0.2196], ["Si", 0.5, 1.0, 0.2196], ["Si", 0.6, 0.7, 0.2196], ["Si", 0.7, 0.4, 0.2196], ["Si", 0.8, 0.1, 0.2196], ["Si", 0.9, 0.8, 0.2196], ["Si", 1.0, 0.5, 0.2196], ["C", 0.15, 0.05, 0.183], ["C", 0.45, 0.15, 0.183], ["C", 0.35, 0.45, 0.183], ["C", 0.65, 0.55, 0.183], ["C", 0.55, 0.85, 0.183], ["C", 0.85, 0.95, 0.183], ["C", 0.75, 0.25, 0.183], ["C", 0.05, 0.35, 0.183], ["C", 0.95, 0.65, 0.183], ["C", 0.25, 0.75, 0.183], ["Si", 0.0, 0.0, 0.1464], ["Si", 0.3, 0.1, 0.1464], ["Si", 0.2, 0.4, 0.1464], ["Si", 0.5, 0.5, 0.1464], ["Si", 0.4, 0.8, 0.1464], ["Si", 0.7, 0.9, 0.1464], ["Si", 0.6, 0.2, 0.1464], ["Si", 0.9, 0.3, 0.1464], ["Si", 0.8, 0.6, 0.1464], ["Si", 0.1, 0.7, 0.1464], ["C", 0.25, 0.25, 0.1098], ["C", 0.35, 0.95, 0.1098], ["C", 0.45, 0.65, 0.1098], ["C", 0.55, 0.35, 0.1098], ["C", 0.65, 0.05, 0.1098], ["C", 0.75, 0.75, 0.1098], ["C", 0.85, 0.45, 0.1098], ["C", 0.95, 0.15, 0.1098], ["C", 0.05, 0.85, 0.1098], ["C", 0.15, 0.55, 0.1098], ["Si", 0.0989, 0.1989, 0.0712], ["Si", 0.2011, 0.9002, 0.0748], ["Si", 0.2991, 0.5975, 0.0742], ["Si", 0.3957, 0.3004, 0.072], ["Si", 0.5038, 0.0024, 0.0725], ["Si", 0.6006, 0.704, 0.0753], ["Si", 0.6984, 0.3991, 0.0739], ["Si", 0.799, 0.1011, 0.0708], ["Si", 0.8999, 0.8042, 0.0753], ["Si", 0.9999, 0.496, 0.0743], ["C", 0.1518, 0.0444, 0.0357], ["C", 0.449, 0.1524, 0.0343], ["C", 0.3408, 0.4492, 0.0336], ["C", 0.6478, 0.5536, 0.0408], ["C", 0.5587, 0.8517, 0.0366], ["C", 0.8545, 0.9492, 0.0356], ["C", 0.7418, 0.2528, 0.0326], ["C", 0.042, 0.3466, 0.0335], ["C", 0.9525, 0.6527, 0.0426], ["C", 0.2554, 0.7505, 0.0398], ["Si", 0.0089, 0.9793, 0.9982], ["Si", 0.3062, 0.0751, 0.0005], ["Si", 0.1766, 0.4184, 0.9945], ["Si", 0.4965, 0.5179, 0.0044], ["Si", 0.4073, 0.7937, 0.0043], ["Si", 0.7146, 0.8826, 0.9977], ["Si", 0.5821, 0.231, 0.9955], ["Si", 0.8812, 0.3184, 0.9944], ["Si", 0.802, 0.6058, 0.009], ["Si", 0.101, 0.7032, 0.0079], ["O", 0.2262, 0.3719, 0.7066], ["O", 0.4314, 0.2096, 0.6546], ["Sc", 0.5171, 0.8962, 0.7345], ["Sc", 0.805, 0.0497, 0.7223], ["O", 0.9324, 0.2526, 0.569], ["Sc", 0.8114, 0.6556, 0.8464], ["O", 0.1377, 0.3546, 0.9458], ["O", 0.9904, 0.0637, 0.9532], ["O", 0.0462, 0.4071, 0.7801], ["O", 0.4871, 0.4429, 0.7365], ["O", 0.1135, 0.6432, 0.7249], ["O", 0.8606, 0.7771, 0.6529], ["O", 0.9172, 0.9169, 0.5825], ["O", 0.9794, 0.6567, 0.4656], ["Sc", 0.4275, 0.0658, 0.9089], ["O", 0.7148, 0.8535, 0.7405], ["O", 0.5191, 0.8295, 0.4656], ["O", 0.0398, 0.3451, 0.4643], ["O", 0.0553, 0.8304, 0.9774], ["O", 0.8616, 0.4826, 0.9789], ["Sc", 0.4222, 0.7359, 0.6123], ["Sc", 0.6673, 0.341, 0.9025], ["O", 0.2831, 0.1572, 0.8679], ["Sc", 0.8755, 0.7322, 0.725], ["Sc", 0.1116, 0.1692, 0.9077], ["O", 0.9151, 0.7074, 0.7907], ["O", 0.0118, 0.0376, 0.861], ["O", 0.4525, 0.3866, 0.5633], ["Sc", 0.5176, 0.4894, 0.8056], ["O", 0.6024, 0.6581, 0.8291], ["Sc", 0.5612, 0.8563, 0.8464], ["O", 0.8285, 0.0979, 0.7887], ["O", 0.3945, 0.6922, 0.5518], ["O", 0.5224, 0.3345, 0.8498], ["O", 0.9359, 0.0075, 0.483], ["Sc", 0.6012, 0.7052, 0.5237], ["Sc", 0.8112, 0.0387, 0.8978], ["O", 0.379, 0.8938, 0.8752], ["O", 0.3748, 0.7558, 0.7221], ["O", 0.2489, 0.7441, 0.4637], ["Sc", 0.7852, 0.5813, 0.6308], ["O", 0.4769, 0.9625, 0.7954], ["Sc", 0.1789, 0.8529, 0.7181], ["Sc", 0.949, 0.9238, 0.8079], ["O", 0.634, 0.7228, 0.5984], ["O", 0.5556, 0.3936, 0.9739], ["Sc", 0.112, 0.6277, 0.8001], ["O", 0.149, 0.4424, 0.5622], ["Sc", 0.6984, 0.925, 0.6181], ["Si", 0.4521, 0.0467, 0.658], ["O", 0.3956, 0.5633, 0.6481], ["O", 0.7084, 0.1033, 0.5894], ["Sc", 0.8489, 0.0631, 0.5389], ["Sc", 0.9857, 0.47, 0.9081], ["Sc", 0.6906, 0.3743, 0.7219], ["O", 0.6819, 0.3902, 0.6446], ["Sc", 0.3742, 0.2358, 0.7258], ["O", 0.8552, 0.2687, 0.943], ["Sc", 0.0218, 0.4151, 0.708], ["O", 0.1215, 0.873, 0.6516], ["O", 0.7081, 0.9668, 0.9527], ["O", 0.301, 0.5139, 0.8061], ["O", 0.9969, 0.3778, 0.6393], ["O", 0.1805, 0.0584, 0.4649], ["O", 0.5743, 0.1758, 0.9448], ["O", 0.3529, 0.0167, 0.7022], ["O", 0.4553, 0.1525, 0.4652], ["O", 0.7121, 0.9063, 0.5035], ["Sc", 0.4813, 0.3861, 0.6244], ["O", 0.162, 0.8471, 0.795], ["O", 0.0245, 0.6115, 0.8634], ["O", 0.7567, 0.7307, 0.9776], ["O", 0.0506, 0.3226, 0.8634], ["O", 0.2814, 0.153, 0.9545], ["O", 0.7505, 0.2463, 0.4671], ["O", 0.2706, 0.1736, 0.7804], ["O", 0.1403, 0.576, 0.976], ["O", 0.979, 0.9241, 0.7347], ["O", 0.6091, 0.004, 0.6769], ["O", 0.8851, 0.0354, 0.6558], ["Sc", 0.3259, 0.5019, 0.5337], ["Sc", 0.8308, 0.2327, 0.6311], ["O", 0.5828, 0.1868, 0.7445], ["O", 0.4468, 0.9429, 0.6164], ["O", 0.6009, 0.0471, 0.8693], ["O", 0.5038, 0.5502, 0.4899], ["Sc", 0.8996, 0.2894, 0.8109], ["Sc", 0.219, 0.3279, 0.8204], ["Sc", 0.2818, 0.9942, 0.8222], ["O", 0.7912, 0.8589, 0.8579], ["O", 0.8299, 0.5402, 0.7026], ["O", 0.452, 0.6556, 0.9758], ["O", 0.7459, 0.6036, 0.4924], ["Sc", 0.3239, 0.5552, 0.7118], ["O", 0.3106, 0.433, 0.4644], ["O", 0.7258, 0.3904, 0.7896], ["O", 0.3663, 0.9304, 0.9755], ["Sc", 0.623, 0.1737, 0.8131], ["Si", 0.0039, 0.4039, 0.5831], ["Si", 0.9687, 0.8996, 0.6344], ["O", 0.7845, 0.5033, 0.8913], ["O", 0.7774, 0.2244, 0.8625], ["O", 0.8896, 0.5267, 0.58], ["O", 0.8593, 0.2563, 0.7079]]}, "structure_after_r2scan": {"lattice_angstrom": [[8.708, 4.354, 0.0], [-4.354, 8.708, 0.0], [0.0, 0.0, 29.735]], "sites_fractional": [["Si", 0.0292, 0.0138, 0.4391], ["Si", 0.3133, 0.1038, 0.4361], ["Si", 0.1792, 0.3917, 0.4343], ["Si", 0.4654, 0.4962, 0.4406], ["Si", 0.3878, 0.7933, 0.4349], ["Si", 0.6799, 0.8923, 0.45], ["Si", 0.6017, 0.2019, 0.4391], ["Si", 0.8951, 0.2986, 0.4374], ["Si", 0.8263, 0.6104, 0.4451], ["Si", 0.1092, 0.7034, 0.4351], ["C", 0.2494, 0.2485, 0.4002], ["C", 0.3528, 0.9497, 0.401], ["C", 0.4431, 0.6443, 0.401], ["C", 0.5465, 0.3545, 0.4052], ["C", 0.6527, 0.0454, 0.4069], ["C", 0.7515, 0.7534, 0.4083], ["C", 0.8481, 0.4549, 0.4048], ["C", 0.9539, 0.1515, 0.4018], ["C", 0.0555, 0.8566, 0.4024], ["C", 0.1477, 0.5487, 0.4], ["Si", 0.0997, 0.1995, 0.3646], ["Si", 0.2018, 0.902, 0.365], ["Si", 0.2973, 0.5975, 0.3642], ["Si", 0.4, 0.3014, 0.3658], ["Si", 0.5045, 0.9986, 0.3667], ["Si", 0.6018, 0.6986, 0.3682], ["Si", 0.6986, 0.4042, 0.3678], ["Si", 0.8016, 0.0966, 0.3677], ["Si", 0.8991, 0.8037, 0.3683], ["Si", 0.9959, 0.5005, 0.3656], ["C", 0.15, 0.05, 0.3295], ["C", 0.45, 0.15, 0.3295], ["C", 0.35, 0.45, 0.3295], ["C", 0.65, 0.55, 0.3295], ["C", 0.55, 0.85, 0.3295], ["C", 0.85, 0.95, 0.3295], ["C", 0.75, 0.25, 0.3295], ["C", 0.05, 0.35, 0.3295], ["C", 0.95, 0.65, 0.3295], ["C", 0.25, 0.75, 0.3295], ["Si", 0.0, 0.0, 0.2929], ["Si", 0.3, 0.1, 0.2929], ["Si", 0.2, 0.4, 0.2929], ["Si", 0.5, 0.5, 0.2929], ["Si", 0.4, 0.8, 0.2929], ["Si", 0.7, 0.9, 0.2929], ["Si", 0.6, 0.2, 0.2929], ["Si", 0.9, 0.3, 0.2929], ["Si", 0.8, 0.6, 0.2929], ["Si", 0.1, 0.7, 0.2929], ["C", 0.25, 0.25, 0.2562], ["C", 0.35, 0.95, 0.2562], ["C", 0.45, 0.65, 0.2562], ["C", 0.55, 0.35, 0.2562], ["C", 0.65, 0.05, 0.2562], ["C", 0.75, 0.75, 0.2562], ["C", 0.85, 0.45, 0.2562], ["C", 0.95, 0.15, 0.2562], ["C", 0.05, 0.85, 0.2562], ["C", 0.15, 0.55, 0.2562], ["Si", 0.1, 0.2, 0.2196], ["Si", 0.2, 0.9, 0.2196], ["Si", 0.3, 0.6, 0.2196], ["Si", 0.4, 0.3, 0.2196], ["Si", 0.5, 1.0, 0.2196], ["Si", 0.6, 0.7, 0.2196], ["Si", 0.7, 0.4, 0.2196], ["Si", 0.8, 0.1, 0.2196], ["Si", 0.9, 0.8, 0.2196], ["Si", 1.0, 0.5, 0.2196], ["C", 0.15, 0.05, 0.183], ["C", 0.45, 0.15, 0.183], ["C", 0.35, 0.45, 0.183], ["C", 0.65, 0.55, 0.183], ["C", 0.55, 0.85, 0.183], ["C", 0.85, 0.95, 0.183], ["C", 0.75, 0.25, 0.183], ["C", 0.05, 0.35, 0.183], ["C", 0.95, 0.65, 0.183], ["C", 0.25, 0.75, 0.183], ["Si", 0.0, 0.0, 0.1464], ["Si", 0.3, 0.1, 0.1464], ["Si", 0.2, 0.4, 0.1464], ["Si", 0.5, 0.5, 0.1464], ["Si", 0.4, 0.8, 0.1464], ["Si", 0.7, 0.9, 0.1464], ["Si", 0.6, 0.2, 0.1464], ["Si", 0.9, 0.3, 0.1464], ["Si", 0.8, 0.6, 0.1464], ["Si", 0.1, 0.7, 0.1464], ["C", 0.25, 0.25, 0.1098], ["C", 0.35, 0.95, 0.1098], ["C", 0.45, 0.65, 0.1098], ["C", 0.55, 0.35, 0.1098], ["C", 0.65, 0.05, 0.1098], ["C", 0.75, 0.75, 0.1098], ["C", 0.85, 0.45, 0.1098], ["C", 0.95, 0.15, 0.1098], ["C", 0.05, 0.85, 0.1098], ["C", 0.15, 0.55, 0.1098], ["Si", 0.0993, 0.1982, 0.0709], ["Si", 0.2004, 0.8997, 0.0738], ["Si", 0.2991, 0.5965, 0.0744], ["Si", 0.3974, 0.2987, 0.0719], ["Si", 0.5044, 0.001, 0.0723], ["Si", 0.6012, 0.7022, 0.0753], ["Si", 0.6985, 0.3991, 0.074], ["Si", 0.7994, 0.1008, 0.0703], ["Si", 0.9002, 0.8038, 0.0741], ["Si", 1.0, 0.4961, 0.0744], ["C", 0.1516, 0.0448, 0.0333], ["C", 0.4523, 0.1506, 0.0334], ["C", 0.3419, 0.4483, 0.0343], ["C", 0.6479, 0.5526, 0.0407], ["C", 0.5575, 0.848, 0.037], ["C", 0.8531, 0.9501, 0.0324], ["C", 0.743, 0.2538, 0.0335], ["C", 0.0436, 0.3474, 0.034], ["C", 0.9523, 0.6503, 0.0418], ["C", 0.2538, 0.7472, 0.0396], ["Si", 0.0107, 0.9761, 0.9942], ["Si", 0.3107, 0.0722, 0.9994], ["Si", 0.1818, 0.4143, 0.9957], ["Si", 0.4968, 0.5151, 0.0046], ["Si", 0.4066, 0.789, 0.0048], ["Si", 0.708, 0.8768, 0.9968], ["Si", 0.588, 0.2312, 0.9948], ["Si", 0.8841, 0.3178, 0.9961], ["Si", 0.8019, 0.6026, 0.0084], ["Si", 0.1012, 0.6979, 0.007], ["O", 0.2543, 0.3507, 0.7061], ["O", 0.4604, 0.1897, 0.6532], ["Sc", 0.5427, 0.873, 0.7329], ["Sc", 0.8302, 0.0349, 0.7226], ["O", 0.9591, 0.2337, 0.5693], ["Sc", 0.8478, 0.6557, 0.8479], ["O", 0.1557, 0.3423, 0.9477], ["O", 0.9975, 0.0424, 0.9445], ["O", 0.0779, 0.3913, 0.7796], ["O", 0.5203, 0.4261, 0.7362], ["O", 0.1456, 0.623, 0.7234], ["O", 0.8906, 0.7563, 0.6524], ["O", 0.9432, 0.8995, 0.582], ["O", 0.9789, 0.6573, 0.4642], ["Sc", 0.4558, 0.056, 0.9099], ["O", 0.7417, 0.8365, 0.7398], ["O", 0.5215, 0.83, 0.4652], ["O", 0.041, 0.3452, 0.463], ["O", 0.0577, 0.8241, 0.9762], ["O", 0.8546, 0.477, 0.9779], ["Sc", 0.4511, 0.7123, 0.6187], ["Sc", 0.7034, 0.3372, 0.9031], ["O", 0.3224, 0.1571, 0.868], ["Sc", 0.9015, 0.7166, 0.7251], ["Sc", 0.1411, 0.1575, 0.9048], ["O", 0.946, 0.6946, 0.7908], ["O", 0.0921, 0.0295, 0.8482], ["O", 0.4771, 0.3671, 0.5587], ["Sc", 0.5534, 0.4796, 0.8054], ["O", 0.6403, 0.6483, 0.8297], ["Sc", 0.5783, 0.8427, 0.8461], ["O", 0.8625, 0.0874, 0.7885], ["O", 0.4159, 0.677, 0.5572], ["O", 0.5616, 0.3296, 0.8498], ["O", 0.9266, 0.0017, 0.4794], ["Sc", 0.6113, 0.6999, 0.5245], ["Sc", 0.8085, 0.0292, 0.9019], ["O", 0.4016, 0.8854, 0.8768], ["O", 0.4083, 0.7361, 0.7068], ["O", 0.2499, 0.7453, 0.463], ["Sc", 0.8176, 0.56, 0.6297], ["O", 0.4886, 0.9209, 0.7933], ["Sc", 0.2087, 0.8336, 0.7161], ["Sc", 0.985, 0.9137, 0.8056], ["O", 0.6601, 0.7025, 0.6007], ["O", 0.5518, 0.3903, 0.9738], ["Sc", 0.1466, 0.6161, 0.7989], ["O", 0.1678, 0.4276, 0.5597], ["Sc", 0.7227, 0.9053, 0.6187], ["Si", 0.4795, 0.0271, 0.6576], ["O", 0.4238, 0.5252, 0.6457], ["O", 0.7337, 0.0868, 0.5902], ["Sc", 0.8723, 0.0488, 0.5409], ["Sc", 0.0268, 0.4697, 0.9076], ["Sc", 0.7225, 0.3605, 0.7208], ["O", 0.7121, 0.3718, 0.6436], ["Sc", 0.407, 0.2175, 0.7252], ["O", 0.8677, 0.254, 0.9466], ["Sc", 0.0527, 0.4017, 0.7082], ["O", 0.1482, 0.8572, 0.6504], ["O", 0.6797, 0.9481, 0.9496], ["O", 0.336, 0.5011, 0.8041], ["O", 0.0152, 0.3759, 0.6377], ["O", 0.1769, 0.058, 0.4636], ["O", 0.6006, 0.1788, 0.9433], ["O", 0.3808, 0.0001, 0.7022], ["O", 0.4545, 0.1523, 0.4637], ["O", 0.7161, 0.8934, 0.5045], ["Sc", 0.5151, 0.3587, 0.6196], ["O", 0.1978, 0.8261, 0.7897], ["O", 0.0655, 0.6085, 0.8628], ["O", 0.7589, 0.7276, 0.9767], ["O", 0.0833, 0.3158, 0.8639], ["O", 0.2998, 0.144, 0.9517], ["O", 0.7504, 0.2488, 0.4647], ["O", 0.3113, 0.1616, 0.7806], ["O", 0.1395, 0.5693, 0.9747], ["O", 0.0057, 0.9076, 0.7336], ["O", 0.6362, 0.9863, 0.6768], ["O", 0.9092, 0.0149, 0.6557], ["Sc", 0.3469, 0.4918, 0.5347], ["Sc", 0.8594, 0.2158, 0.6322], ["O", 0.6166, 0.166, 0.7444], ["O", 0.4771, 0.9225, 0.6161], ["O", 0.6204, 0.0379, 0.8653], ["O", 0.5055, 0.5549, 0.4885], ["Sc", 0.9343, 0.277, 0.8126], ["Sc", 0.2547, 0.3148, 0.8202], ["Sc", 0.2974, 0.9841, 0.824], ["O", 0.8317, 0.8602, 0.8596], ["O", 0.8571, 0.5235, 0.7036], ["O", 0.4515, 0.6521, 0.976], ["O", 0.748, 0.5928, 0.4912], ["Sc", 0.3555, 0.5318, 0.7096], ["O", 0.3142, 0.4332, 0.4639], ["O", 0.7584, 0.3701, 0.7887], ["O", 0.3667, 0.9243, 0.9759], ["Sc", 0.6589, 0.1701, 0.8123], ["Si", 0.0237, 0.3898, 0.5811], ["Si", 0.9944, 0.8814, 0.634], ["O", 0.829, 0.4908, 0.8883], ["O", 0.8112, 0.2084, 0.8643], ["O", 0.9056, 0.5075, 0.575], ["O", 0.8884, 0.2391, 0.7054]]}, "definitions": "The barrier for holes is the channel's valence edge less the insulator's, and that for electrons is the insulator's conduction edge less the channel's. By our own rule, the glass's valence edge passes over one filled level for every 20 anions, which in oxides usually puts it 0.2 to 0.7 eV under the highest, and with nitrogen can put it further. Its conduction edge passes over up to as many empty levels that are spread over fewer than ten atoms.", "run_times": ["r²SCAN and HSE06 on the channel's crystal in our DFT code (8 atoms): 9 s on 16 vCPUs (AMD EPYC).", "melt, quench and vibrations of the glass with PET-MAD, 6 runs (107 atoms): 1,843 to 2,151 s each on 4 vCPUs (AMD EPYC).", "r²SCAN relaxation of the glass in our DFT code, 6 runs (107 atoms): 164 to 900 s each on 16 vCPUs (AMD EPYC, Intel Xeon).", "levels of the glass in our DFT code, once with HSE06 and twice with dielectric-dependent PBE0, 6 runs (107 atoms): 231 to 603 s each on 16 vCPUs (AMD EPYC, Intel Xeon).", "melt and quench of the insulator on the channel with PET-MAD, 10 runs (234 atoms): 559 to 1,504 s each on 16 vCPUs (AMD EPYC, Intel Xeon).", "r²SCAN relaxation of the stack in our DFT code, 10 runs (234 atoms): 95 to 248 s each on 16 vCPUs (AMD EPYC, Intel Xeon)."]}